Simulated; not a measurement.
{"formula": "ZrNi4Ga", "space_group": "F-43m", "property": "optical response and colour of a metal", "method": {"name": "r²SCAN", "program": "dft", "known_error": "In our tests on 21 metals, its reflectance near 633 nm missed the measured one by 4 percentage points in the median, but by 19 to 28 in copper, TiN and AuAl₂, and in an earlier test by 38 in VN."}, "notes": ["The spectrum is that of independent particles, without local fields or spin–orbit coupling. The free electrons' damping isn't calculated, but taken as 0.1 eV. The transitions between bands are smeared by 0.1 eV, and their lifetimes, which would smooth peaks and dips, are left out.", "A reflectance is a flat surface's at normal incidence, and the colour is that of its mirror reflection in daylight. They and ε are means over polarisations. The film is free-standing and has that mean ε, and the sunlight is AM1.5G. The sphere is far smaller than the wavelength, and a value for a range is a mean over photon energy. The dip is the lowest clear local minimum from 390 to 750 nm, and its place is only rough.", "The lowest plasmon is taken as the first energy at which ε₁ rises through zero with an ε₂ under 2, or under 5 if that zero is sharp. The strongest peak of energy loss can lie far higher. Over 8 eV ε₁ often grazes zero, so the plasmon can be many eV wide, and another zero could have counted. Its energy hasn't been tested against measurement."], "values": {"unscreened_plasma_energy_of_free_electrons_eV": 3.16, "lowest_plasmon_eV": 14.89, "interband_onset_eV": null, "reflectance_percent": {"450 nm": 54, "550 nm": 51, "633 nm": 56, "650 nm": 57}, "permittivity_at_633_nm": {"ε1": -2.8, "ε2": 19}, "dip_in_reflectance": {"wavelength_nm": 570, "reflectance_percent": 50}, "interband_ε2": {"0.5 eV": 118, "0.75 eV": 54, "1 eV": 35, "1.25 eV": 37, "1.5 eV": 31, "2 eV": 18, "3 eV": 18, "5 eV": 10}, "plasmonic_quality_−ε1/ε2_at_633_nm": 0.15, "colour_CIELAB": {"L*": 77, "a*": 2, "b*": -3, "C*": 4}, "sunlight_absorbed_by_an_opaque_piece_percent": 39, "daylight_through_a_10_nm_film_percent": 23, "absorption_of_a_small_sphere_in_water_um2_per_um3": {"400 to 700 nm": 13, "700 to 1350 nm": 4.5}, "mean_interband_ε2_from_800_to_2500_nm": 46}, "structure": {"cell": {"a": 6.73}, "sites": [["Zr", "4a", 0, 0, 0], ["Ni", "16e", 0.6244, 0.6244, 0.6244], ["Ga", "4c", 0.25, 0.25, 0.25]], "relaxed_in": "r²SCAN", "starting_structure": "a calculated one from the Alexandria database"}, "ground_state": {"method": "r²SCAN", "program": "dft", "energy_above_hull_meV_per_atom": 36, "magnetic_order": "none"}, "notes_on_the_results": {"notes": ["The mean ε₁ first rises through zero at 0.22 eV, but with an ε₂ of 289 that is too damped to count as a plasmon. The lowest zero that is sharp, or has little loss, is the plasmon at 14.89 eV.", "The mean ε₂ of the transitions between bands is already over 1 at 0.3 eV, the lowest energy that is looked at, so no onset is given. A clear window, in which it stays under 1 just above the plasmon, is looked for only where the plasmon lies under 5 eV.", "Between 0.5 and 5 eV, a small sphere of it in water absorbs with its most prominent peak at 4.56 eV, where its cross-section for each volume is 49 μm² per μm³ and ε is −3.3 + 9.9i. The sphere's plasmon needs ε₁ near −3.5 and a small ε₂."]}, "run_times": {"this_property": ["r²SCAN single point with independent-particle optics (6 atoms, 9×9×9 k-mesh, 99 bands, k·p interpolation between the k-points): 37 s on 4 vCPUs (AMD EPYC)."]}}